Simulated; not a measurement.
{"formula": "Mn6O11F", "space_group": "C2", "property": "relaxed structure and formation energy", "method": {"name": "r²SCAN+U (U = 1.7 eV on Mn)", "program": "dft", "known_error": "On oxides and halides with a U in our tests, it missed measured formation enthalpies by 0.03 eV per atom and volumes by 1% on average. Its competing phases and elements may have used any of our builds. Put on one zero, their energies agreed within 0.13 meV per atom in nine of ten, but about one magnetic run in fifty ended in another state."}, "notes": ["A learned potential took the relaxation's first steps, and DFT finished it. No distortion of lower symmetry was looked for, except any that an order of spins or orbitals brings, so the crystal may be unstable against one.", "The hull is built from a list of measured and predicted phases of these elements, in the same method. Most of those were relaxed by a learned potential and then loosely by DFT, which in a few left the potential's cell as it was.", "The energies of the metals with a U, and of O₂, F₂ and Cl₂, each have a shift that is fitted to measured formation enthalpies.", "In our tests on fluorides of Cr and Co, the method favoured the metal's higher valence by about 0.2 eV per metal atom, which bears on the energy above the hull.", "The states at the Fermi level are averaged over about 0.1 eV.", "A label such as Mn1 counts that element's sites, in the structure's order.", "The formation energy is relative to Mn's fitted energy, O₂'s fitted energy and F₂'s fitted energy.", "The relaxed crystal is itself among the listed phases, one from the Materials Project.", "r²SCAN+U can choose the wrong magnetic order, or give one to a crystal that really has none."], "caution": "Some of these results are doubtful; see the notes after them.", "structure": {"cell": {"a": 8.496, "b": 6.347, "c": 6.841, "beta": 111.55}, "sites": [["Mn", "2a", 0, 0, 0], ["Mn", "2b", 0, 0.0193, 0.5], ["Mn", "4c", 0.1666, 0.5241, 0.6667], ["Mn", "4c", 0.1749, 0.5285, 0.1754], ["O", "2a", 0, 0.7114, 0], ["O", "4c", 0.0658, 0.5215, 0.3703], ["O", "4c", 0.1011, 0.0202, 0.2942], ["O", "4c", 0.1646, 0.2168, 0.6643], ["O", "4c", 0.1655, 0.828, 0.6659], ["O", "4c", 0.2301, 0.0192, 0.0346], ["F", "2a", 0, 0.3204, 0]], "relaxed_in": "r²SCAN+U (U = 1.7 eV on Mn)", "before_relaxation": {"source": "a calculated one from the Materials Project", "space_group": "C2", "cell": {"a": 8.672, "b": 6.432, "c": 6.978, "beta": 111.49}, "sites": [["Mn", "2a", 0, 0, 0], ["Mn", "2b", 0, 0.0183, 0.5], ["Mn", "4c", 0.167, 0.5249, 0.6672], ["Mn", "4c", 0.1745, 0.5294, 0.1751], ["O", "2a", 0, 0.7109, 0], ["O", "4c", 0.0659, 0.5188, 0.3706], ["O", "4c", 0.1008, 0.0233, 0.2941], ["O", "4c", 0.1647, 0.217, 0.6647], ["O", "4c", 0.1653, 0.8282, 0.6655], ["O", "4c", 0.2299, 0.0202, 0.0347], ["F", "2a", 0, 0.3233, 0]]}}, "values": {"formation_energy_eV_per_atom": -1.901, "energy_above_hull_meV_per_atom": 28, "band_gap_eV": 0.0, "states_at_fermi_level_per_eV_per_atom": 0.11, "unenhanced_sommerfeld_coefficient_mJ_per_K2_per_mol_of_atoms": 0.26, "density_g_per_cm3": 5.08, "volume_Å3_per_atom": 9.53, "magnetic_order": "antiferromagnetic", "kind_of_order_is_decided_in_this_method": false, "net_moment_μB_per_formula_unit": 0.0, "dimensions_of_bonding": 3, "is_polar": true, "nearest_neighbours_Å": {"Mn–O": 1.83, "Mn–F": 2.02}, "neighbours": {"Mn1 and Mn4": "5 O at 1.83 to 1.92 Å and 1 F at 2.02 to 2.03 Å [MnO₅F octahedron, angles 78 to 102°]", "Mn2 and Mn3": "6 O at 1.89 to 1.95 Å [MnO₆ octahedron, angles 79 to 101°]", "O1, O2, O3, O4, O5 and O6": "3 Mn at 1.83 to 1.95 Å", "F": "3 Mn (2 at 2.02 and 1 at 2.03 Å)"}, "shortest_distances_of_other_pairs_Å": {"Mn–Mn": 2.84}, "lowest_mixture_of_other_formulas": [{"formula": "MnO2", "space_group": "P4_2/mnm", "share_of_atoms": 0.917, "formation_energy_eV_per_atom": -1.836, "structure_is_from": "the Materials Project"}, {"formula": "MnF2", "space_group": "P4_2/mnm", "share_of_atoms": 0.083, "formation_energy_eV_per_atom": -2.953, "structure_is_from": "the Materials Project"}], "energy_above_that_mixture_meV_per_atom": 28}, "notes_on_the_results": {"notes": ["Through their 5 O and 1 F, Mn1 and Mn4 each share edges with 2 Mn, and corners with 8 Mn (Mn–O/F–Mn 127 to 132°). Through their 6 O, Mn2 and Mn3 each share edges with 2 Mn, and corners with 8 Mn (Mn–O–Mn 128 to 132°).", "Another structure of this formula, one from the Materials Project in space group Amm2, lies 3 meV per atom below the crystal, which counts as a tie, and has nearly the same volume.", "The magnetic order is undecided, since the lowest states are too close to rank with confidence.", "Occupations of the d shells' natural orbitals, out of 1 for each spin, with U = 1.7 eV on Mn: Mn1, majority 0.99 × 3, 0.52, 0.47 and minority 0.33, 0.26, 0.15 × 2, 0.09; Mn2, majority 0.99 × 2, 0.98, 0.55, 0.49 and minority 0.30, 0.29, 0.15, 0.13, 0.08; Mn3, majority 0.99 × 3, 0.59, 0.46 and minority 0.31, 0.26, 0.13 × 2, 0.09; Mn4, majority 0.99 × 2, 0.98, 0.62, 0.49 and minority 0.29, 0.25, 0.15, 0.12, 0.07.", "The electrons with a U may settle in several states, and this is the lowest that a search found in this cell.", "The crystal comes out as a metal with its U, which suits insulators: a U favours moments, and an order of charges or orbitals that would open a gap can be missed."]}, "run_times": {"relaxation_and_ground_state": ["The learned potential PET-OMat, first guess at the structure, which DFT may not use (18 atoms): 9 s on 4 vCPUs (AMD EPYC).", "r²SCAN+U single point, 6 runs (18 atoms, 60 k-points, spin-polarised): 24 to 39 s each on 4 vCPUs (AMD EPYC), summing to 3.1 min.", "r²SCAN+U single point, 30 runs: from 10 s (18 atoms, 192 k-points, light settings) to 88 s (36 atoms, 280 k-points, spin-polarised) on 16 vCPUs (AMD EPYC), summing to 12 min.", "r²SCAN+U search for the lowest filling of the orbitals, 2 runs (spin-polarised, light settings): 42 s (18 atoms, 18 k-points) and 45 s (36 atoms, 12 k-points) on 4 vCPUs (AMD EPYC).", "r²SCAN+U relaxation, 5 runs (spin-polarised): from 48 s (18 atoms, 245 k-points, 6 steps) to 93 s (18 atoms, 245 k-points, 12 steps) on 16 vCPUs (AMD EPYC), summing to 5.8 min.", "r²SCAN+U single point with band energies (36 atoms, 280 k-points, bands at 221 k-points, spin-polarised): 2.6 min on 16 vCPUs (AMD EPYC).", "Together these used 5.9 vCPU-hours."]}}